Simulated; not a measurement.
{"material": "amorphous SiO₂/largely crystalline HfO₂ with an oxide layer of 75% Tl and 25% Ti", "family": "dipole layers between amorphous silica and largely crystalline hafnia", "design": {"dopant": "Tl", "codopant": "Ti", "share": 25}, "added_cations_1e14_per_cm2": {"Ti": 1.81, "Tl": 5.44}, "method": "Learned potentials made this structure. NEP89 quenched the two films, and PET-MAD relaxed them, and then, with every mass set to 25 u, melted the middle of the stack at 5000 K, held it at 3200 K for 4.5 ps, cooled it to 1400 K in 9 ps and then to 100 K, and relaxed it. r²SCAN at 500 eV (PAW, Γ point, dipole correction) then relaxed it for up to 12 steps, towards 0.12 eV/Å. Atoms tagged 0 stayed where the potentials put them, and those tagged 2 moved as one body. The undoped stacks' and crystalline oxides' values were calculated beforehand in the DFT code, with the same PAW files. A threshold shift is the vacuum step of a blank, which is the same stack with a layer of HfO₂, less this stack's.", "check_against_measurements": "This method missed its check: for six elements, differences between mean shifts were 0.32 V off, where 0.25 was allowed and predicting no change gives 0.44. That supports a large change's direction, and not its size. The other quantities are unchecked. Measured with Ti alone, in other stacks: about +0.25 V for 1 nm of its oxide (Maeng et al., Applied Physics Letters 96, 082905, 2010). No measured shift was compared for Tl.", "limits": "There is no silicon channel, gate metal or fixed charge, and the layer was put at the interface by hand. The potentials have no explicit long-range electrostatics. PET-MAD's energies favour large dipoles more than r²SCAN's do, so it probably exaggerates differences between layers. The slab's free faces can set its gap. The melt's height is fixed by an assumed volume for each oxide, which the added thickness mostly repeats.", "note": "This is one small glass. Its step scatters from glass to glass by 0.6 to 1.2 V, depending on the layer, so only the mean of many is a prediction. A state's shares are as the DFT code divides it among the atoms, and another division would give other shares.", "zero_of_the_shifts": "The blank only adds HfO₂ to HfO₂, which should shift nothing, yet its vacuum step lies 0.26 ± 0.05 V from that of the stack with no layer, for an unknown cause. So the zero of these shifts is unsure by about that much, and those from the blank were mostly more negative than the measured ones.", "threshold_shift_of_all_cells_V": {"mean": -0.962, "standard_error": 0.072, "cells": 125, "mean_from_the_stack_with_no_layer": -0.69}, "r2SCAN": {"vacuum_step_hafnia_less_silica_eV": 0.011, "slab_gap_eV": 3.113, "highest_filled_state_shares": {"O": 0.66, "Si": 0.01, "Hf": 0.03, "Tl": 0.29, "Ti": 0.01}, "lowest_empty_state_shares": {"O": 0.33, "Si": 0.02, "Hf": 0.07, "Tl": 0.51, "Ti": 0.08}, "threshold_shift_V": -1.394, "largest_force_left_eV_per_angstrom": 0.109, "dopants": {"Ti": {"effective_coordination_number": 4.44, "oxygen_bond_angstrom": 1.875, "share_of_its_oxygens_on_Si": 0.1, "share_of_its_oxygens_on_Hf": 0.8}, "Tl": {"effective_coordination_number": 2.79, "oxygen_bond_angstrom": 2.569, "share_of_its_oxygens_on_Si": 0.08, "share_of_its_oxygens_on_Hf": 0.83}}, "Si_O_Si_bridges": 47, "oxygens_on_one_Si": 2, "O_O_bonds": 0}, "structure_from_the_learned_potentials": {"cell_angstrom": [10.5, 10.5, 29.0], "elements": "O O O O O O O O Si O Si O O O Si O Si O O Si O Si O O Si Si Si O O O Si O O O Si O Si O O O Si O O O O O O O O Si Si Si Si O Si O O O O Si O O Si O Si O Si O O O Si Si Hf O O Hf Hf O O O O Hf O O O O O Hf O Hf O O O O Hf O O Hf O Hf O Hf O O O O O O Hf O O O O Hf Hf Hf O Hf O O Hf O O O Hf O Hf O O O Hf Hf O O Hf O Hf O O O Hf O Hf O Tl O O O Tl O Ti Tl O Tl O Tl Ti O Tl", "tags": "001010101101101100101000000111100101010101101000101000101111001110101011212122221212212111121121211212122211222212112122112122122122112111121211111111111111111", "positions_angstrom": [[5.346, 7.885, 5.477], [6.791, 5.822, 5.878], [5.94, 0.226, 9.971], [0.037, 2.566, 6.693], [6.461, 6.424, 12.013], [3.437, 4.273, 8.112], [8.87, 5.541, 12.04], [1.665, 0.792, 5.724], [3.677, 8.948, 11.144], [7.53, 2.11, 10.395], [1.586, 2.216, 6.487], [7.316, 4.952, 9.966], [0.147, 8.865, 10.572], [2.336, 8.826, 7.223], [7.45, 0.702, 9.52], [1.862, 3.262, 10.09], [7.77, 0.373, 6.325], [4.191, 5.452, 5.853], [6.987, 3.778, 12.358], [1.474, 7.513, 7.699], [5.312, 1.876, 11.904], [8.383, 5.905, 6.147], [7.542, 0.557, 7.921], [5.347, 9.317, 7.673], [9.937, 8.491, 5.937], [5.214, 8.133, 8.788], [2.143, 9.734, 5.862], [0.12, 3.628, 11.888], [4.915, 8.503, 12.08], [3.896, 8.361, 9.658], [10.032, 10.296, 11.009], [5.153, 6.782, 7.872], [8.458, 3.424, 8.012], [2.228, 2.236, 12.549], [2.932, 2.97, 8.927], [3.559, 0.056, 11.039], [5.375, 6.476, 6.275], [7.433, 8.933, 12.29], [8.534, 5.994, 7.772], [2.352, 8.244, 11.695], [9.028, 3.075, 6.514], [8.205, 9.709, 14.718], [9.914, 4.919, 9.696], [8.937, 9.77, 6.026], [0.74, 6.291, 11.547], [9.098, 7.178, 5.4], [3.725, 9.862, 5.421], [1.899, 6.135, 6.92], [8.684, 10.357, 10.109], [8.52, 4.809, 8.882], [6.363, 8.001, 11.544], [2.922, 4.879, 6.681], [5.168, 9.394, 6.044], [10.449, 7.977, 7.391], [8.182, 10.098, 13.183], [0.84, 8.941, 5.158], [6.42, 8.014, 9.908], [0.442, 1.122, 10.806], [9.688, 10.188, 12.587], [1.196, 2.468, 11.382], [6.382, 10.398, 5.612], [2.355, 1.893, 7.873], [1.175, 7.645, 10.75], [4.222, 2.242, 9.589], [6.903, 2.21, 11.912], [8.192, 1.866, 5.817], [4.707, 1.107, 10.608], [2.261, 3.598, 5.889], [1.599, 7.177, 9.27], [8.988, 4.465, 5.662], [10.221, 5.061, 11.273], [7.372, 5.155, 11.576], [3.889, 2.436, 23.417], [6.681, 0.5, 16.611], [2.6, 4.189, 23.787], [5.233, 7.69, 17.9], [1.224, 4.188, 22.317], [0.102, 9.438, 22.021], [7.882, 5.931, 21.827], [7.876, 9.433, 21.826], [6.727, 2.596, 18.23], [3.886, 9.436, 23.418], [10.422, 0.878, 16.334], [5.355, 5.937, 22.02], [5.04, 7.686, 23.838], [6.703, 4.222, 20.191], [2.628, 9.436, 21.835], [5.395, 4.153, 18.614], [6.562, 9.286, 18.362], [0.11, 4.223, 18.702], [6.702, 0.734, 20.111], [7.846, 7.685, 23.779], [4.114, 9.638, 17.915], [9.488, 5.886, 18.094], [1.223, 7.689, 22.319], [6.772, 7.628, 20.23], [2.595, 0.686, 23.789], [2.828, 9.494, 19.631], [9.278, 7.694, 19.89], [3.892, 5.936, 23.415], [4.009, 0.66, 19.922], [6.475, 4.188, 22.312], [3.99, 7.425, 16.223], [10.286, 7.689, 23.842], [5.042, 4.187, 23.84], [2.598, 7.689, 23.791], [1.467, 4.205, 20.219], [9.087, 9.061, 17.72], [9.134, 9.436, 23.41], [2.632, 5.94, 21.834], [0.104, 2.438, 22.021], [5.35, 9.438, 22.022], [3.998, 4.175, 20.059], [9.136, 2.437, 23.411], [5.498, 0.737, 18.395], [0.192, 0.856, 18.242], [5.038, 0.688, 23.842], [2.862, 2.375, 19.709], [7.845, 0.689, 23.775], [10.285, 0.687, 23.839], [0.187, 7.68, 18.372], [2.207, 5.124, 15.31], [7.848, 4.19, 23.788], [4.25, 2.439, 18.12], [6.468, 0.688, 22.31], [7.878, 2.445, 21.827], [8.046, 9.316, 19.721], [0.107, 5.939, 22.026], [10.289, 4.186, 23.841], [1.498, 0.739, 20.146], [1.221, 0.688, 22.317], [9.136, 5.935, 23.413], [1.45, 2.54, 18.222], [1.117, 7.481, 16.428], [6.47, 7.688, 22.309], [3.993, 5.59, 17.91], [2.877, 5.917, 19.754], [1.469, 7.641, 20.092], [9.168, 0.592, 19.605], [2.63, 2.434, 21.835], [7.997, 6.002, 19.68], [5.352, 2.438, 22.022], [8.088, 2.438, 19.705], [9.196, 4.241, 20.091], [2.58, 9.529, 15.788], [7.563, 1.115, 12.909], [3.962, 7.662, 19.56], [6.51, 5.924, 18.202], [3.442, 4.222, 13.043], [1.505, 5.817, 18.226], [2.57, 6.248, 16.579], [10.207, 6.122, 14.985], [1.284, 9.514, 18.263], [5.888, 6.117, 14.969], [6.605, 7.973, 16.238], [1.68, 2.21, 15.326], [7.614, 9.439, 16.504], [9.435, 2.66, 18.145], [8.331, 2.305, 15.814]]}, "structure_after_r2SCAN": {"cell_angstrom": [10.5, 10.5, 29.0], "elements": "O O O O O O O O Si O Si O O O Si O Si O O Si O Si O O Si Si Si O O O Si O O O Si O Si O O O Si O O O O O O O O Si Si Si Si O Si O O O O Si O O Si O Si O Si O O O Si Si Hf O O Hf Hf O O O O Hf O O O O O Hf O Hf O O O O Hf O O Hf O Hf O Hf O O O O O O Hf O O O O Hf Hf Hf O Hf O O Hf O O O Hf O Hf O O O Hf Hf O O Hf O Hf O O O Hf O Hf O Tl O O O Tl O Ti Tl O Tl O Tl Ti O Tl", "tags": "001010101101101100101000000111100101010101101000101000101111001110101011212122221212212111121121211212122211222212112122112122122122112111121211111111111111111", "positions_angstrom": [[5.346, 7.885, 5.477], [6.791, 5.822, 5.878], [5.931, 0.229, 9.964], [0.037, 2.566, 6.693], [6.449, 6.439, 11.996], [3.437, 4.273, 8.112], [8.857, 5.548, 12.018], [1.665, 0.792, 5.724], [3.671, 8.957, 11.132], [7.507, 2.126, 10.371], [1.586, 2.216, 6.487], [7.312, 4.963, 9.952], [0.144, 8.878, 10.561], [2.336, 8.826, 7.223], [7.439, 0.708, 9.523], [1.856, 3.262, 10.075], [7.77, 0.373, 6.325], [4.191, 5.452, 5.853], [6.964, 3.795, 12.335], [1.474, 7.513, 7.699], [5.297, 1.881, 11.89], [8.383, 5.905, 6.147], [7.542, 0.557, 7.921], [5.347, 9.317, 7.673], [9.937, 8.491, 5.937], [5.214, 8.133, 8.788], [2.143, 9.734, 5.862], [0.114, 3.634, 11.875], [4.914, 8.529, 12.061], [3.89, 8.359, 9.645], [10.026, 10.308, 11.006], [5.153, 6.782, 7.872], [8.458, 3.424, 8.012], [2.228, 2.24, 12.533], [2.932, 2.97, 8.927], [3.542, 0.06, 11.013], [5.375, 6.476, 6.275], [7.438, 8.943, 12.278], [8.534, 5.994, 7.772], [2.35, 8.243, 11.682], [9.028, 3.075, 6.514], [8.153, 9.781, 14.71], [9.913, 4.919, 9.689], [8.937, 9.77, 6.026], [0.728, 6.3, 11.532], [9.098, 7.178, 5.4], [3.725, 9.862, 5.421], [1.899, 6.135, 6.92], [8.679, 10.369, 10.103], [8.52, 4.809, 8.882], [6.363, 8.016, 11.54], [2.922, 4.879, 6.681], [5.168, 9.394, 6.044], [10.449, 7.977, 7.391], [8.165, 10.126, 13.171], [0.84, 8.941, 5.158], [6.42, 8.028, 9.9], [0.432, 1.134, 10.791], [9.675, 10.193, 12.58], [1.194, 2.473, 11.377], [6.382, 10.398, 5.612], [2.355, 1.893, 7.873], [1.165, 7.654, 10.746], [4.226, 2.242, 9.567], [6.883, 2.23, 11.892], [8.192, 1.866, 5.817], [4.696, 1.112, 10.601], [2.261, 3.598, 5.889], [1.594, 7.184, 9.266], [8.988, 4.465, 5.662], [10.212, 5.065, 11.271], [7.357, 5.171, 11.566], [3.722, 2.608, 23.355], [6.54, 0.664, 16.542], [2.433, 4.361, 23.725], [5.071, 7.875, 17.869], [1.057, 4.36, 22.255], [-0.066, 9.61, 21.958], [7.714, 6.103, 21.764], [7.709, 9.605, 21.764], [6.559, 2.76, 18.161], [3.719, 9.608, 23.355], [10.332, 1.073, 16.279], [5.188, 6.109, 21.957], [4.873, 7.858, 23.776], [6.54, 4.391, 20.118], [2.46, 9.608, 21.772], [5.222, 4.32, 18.56], [6.396, 9.466, 18.312], [-0.068, 4.396, 18.65], [6.532, 0.911, 20.044], [7.678, 7.857, 23.716], [3.947, 9.808, 17.852], [9.306, 6.058, 18.028], [1.056, 7.861, 22.256], [6.595, 7.795, 20.151], [2.428, 0.858, 23.726], [2.663, 9.664, 19.571], [9.111, 7.867, 19.832], [3.724, 6.108, 23.353], [3.845, 0.833, 19.86], [6.308, 4.36, 22.25], [3.839, 7.572, 16.181], [10.119, 7.861, 23.78], [4.875, 4.359, 23.777], [2.43, 7.861, 23.728], [1.302, 4.378, 20.153], [8.925, 9.235, 17.67], [8.967, 9.608, 23.347], [2.464, 6.112, 21.771], [-0.063, 2.61, 21.959], [5.183, 9.61, 21.96], [3.84, 4.342, 20.013], [8.969, 2.609, 23.348], [5.332, 0.911, 18.336], [0.038, 1.029, 18.207], [4.87, 0.86, 23.779], [2.7, 2.554, 19.653], [7.677, 0.861, 23.712], [10.117, 0.859, 23.776], [0.027, 7.852, 18.322], [2.059, 5.29, 15.247], [7.68, 4.362, 23.725], [4.076, 2.608, 18.06], [6.3, 0.86, 22.247], [7.711, 2.617, 21.764], [7.882, 9.489, 19.668], [-0.06, 6.111, 21.964], [10.122, 4.358, 23.778], [1.33, 0.913, 20.069], [1.054, 0.86, 22.254], [8.969, 6.107, 23.35], [1.292, 2.721, 18.163], [0.956, 7.647, 16.369], [6.303, 7.86, 22.246], [3.804, 5.738, 17.865], [2.701, 6.08, 19.697], [1.3, 7.812, 20.03], [8.996, 0.756, 19.542], [2.462, 2.606, 21.773], [7.828, 6.174, 19.612], [5.185, 2.61, 21.959], [7.912, 2.611, 19.643], [9.031, 4.417, 20.033], [2.423, 9.681, 15.709], [7.559, 1.137, 12.87], [3.786, 7.828, 19.502], [6.335, 6.091, 18.13], [3.351, 4.291, 13.09], [1.322, 5.996, 18.174], [2.409, 6.414, 16.527], [10.084, 6.262, 14.951], [1.125, 9.68, 18.2], [5.812, 6.205, 15.046], [6.427, 8.139, 16.191], [1.66, 2.353, 15.388], [7.454, 9.592, 16.472], [9.27, 2.82, 18.098], [8.219, 2.431, 15.747]]}, "run_times": ["melt and quench of 2 cells with the learned potential PET-MAD, 64 runs (159 atoms): 1,997 to 5,311 s each on 4 vCPUs (AMD EPYC, Intel Xeon).", "r²SCAN relaxation, 125 runs (159 atoms): 112 to 1,273 s each on 16 vCPUs (AMD EPYC, Intel Xeon).", "HSE06 single point, 4 runs (159 atoms): 459 to 720 s each on 16 vCPUs (AMD EPYC)."]}